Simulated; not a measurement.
{"title": "HF adding across the Sn–O back bond of (*O)₂SnF₂, on α-cristobalite SiO₂(101) with 4.9 single silanols per nm² (after 1 HF)", "sort": "addition across a back bond", "process": "chemical etching, by neutral molecules or atoms in a vacuum, with no ions, light or solvent", "equation": "(*O)₂SnF₂ + HF(g) → (*O)SnF₃···*OH", "notation": "A star marks an atom that is bound to the rest of the solid, a dot a dangling bond, and (g) one molecule or atom in the gas.", "surface": "α-cristobalite SiO₂(101) with 4.9 single silanols per nm². Sn took the place of the reacting Si atom. On the reacting Sn atom, F took the place of OH. The surface had already been through (*O)₃SnF + HF(g) → (*O)₂SnF₂···*OH. Each earlier step gave the lowest such product that a search found, whatever its barrier. The reacting atom also has a dative bond to *OH, which the step's equation leaves out.", "molecules": ["HF, hydrogen fluoride"], "series": [{"series": "A molecule breaks one of a surface atom's bonds (the proton's relay: none; the surface: α-cristobalite SiO₂(101) with 4.9 single silanols per nm²; the site: 1; the bond: to *O (a back bond); the atom's end groups: F₂; the atom's bonds to the solid: 2; the earlier steps: 1 × HF; the reacting element: Sn)", "what_changes": "the etchant", "here": "HF"}, {"series": "A molecule breaks one of a surface atom's bonds (the etchant: HF; the surface: α-cristobalite SiO₂(101) with 4.9 single silanols per nm²; the site: 1; the bond: to *O (a back bond); the atom's end groups: F₂; the atom's bonds to the solid: 2; the earlier steps: 1 × HF; the reacting element: Sn)", "what_changes": "the proton's relay", "here": "none"}, {"series": "A molecule breaks one of a surface atom's bonds (the etchant: HF; the proton's relay: none; the surface: α-cristobalite SiO₂(101) with 4.9 single silanols per nm²; the site: 1; the bond: to *O (a back bond); the atom's end groups: F₂; the atom's bonds to the solid: 2; the earlier steps: 1 × HF)", "what_changes": "the reacting element", "here": "Sn"}, {"series": "A molecule breaks one of a surface atom's bonds (the etchant: HF; the proton's relay: none; the surface: α-cristobalite SiO₂(101) with 4.9 single silanols per nm²; the site: 1; the atom's end groups at first: F; the reacting element: Sn; the kind of bond: one to the solid; the earlier steps' gas: HF)", "what_changes": "the number of earlier steps on that atom", "here": "1, (*O)₂SnF₂, bond to *O (a back bond)"}], "method": {"slab": "The slab was cut from the bulk crystal, with two sheets of tetrahedra. Its lowest layers are held at the bulk's places, and their cut bonds are capped with H. Its top was annealed with the learned potential PET-MAD-S 1.6, and r²SCAN+rVV10 then chose among several forms. For this record DFT relaxed all but the 40 held atoms of the slab's 113 (SnSi₃₁H₁₆O₆₃F₂), in a periodic cell of 12.86 by 12.86 Å at 99° (1.63 nm²) that is 22.5 Å high. The cell's sides and the held atoms' places were set beforehand, with our DFT code, another plane-wave PAW code.", "dft": "Plane-wave PAW DFT in VASP 6.6.1, with a cutoff of 500 eV, the Γ point alone, Gaussian smearing of 0.01 eV and a dipole correction. Each gas is one molecule in a box, at the same cutoff. The PAW datasets are VASP's F_GW_new, H_GW, O_GW_new, Si and Sn_d, whose projectors are applied in real space on slabs. Structures were converged on r²SCAN+rVV10's own forces, to 0.03 eV/Å unless a doubt says otherwise, by our optimiser, in which a learned potential only chooses the next point. Each energy is then a single point from a fresh start, with its total moment held at a whole number. Where a closed shell on a slab had orbitals that polarise easily, or a narrow gap, a start with opposed moments was tried too, and a triplet if that won, if the gap was narrow or, in r²SCAN+rVV10, if one atom had filled and empty levels close together. A molecule with a small gap was tried at other total moments. Other methods began from r²SCAN+rVV10's moments, and on a slab kept an open shell's total. The lowest state is given, and that search can miss a lower one. The values in HSE06-D3(BJ), rev-vdW-DF2 and RPBE are such single points on r²SCAN+rVV10's structures, and not those methods' own minima or saddles. RPBE has no dispersion term, so can put a state that dispersion binds, as it does a large adsorbed molecule, far too high. Short launches in RPBE start each run, seed its spins, and print the charges of r²SCAN+rVV10's orbitals, which they then hold still. Their energies and forces, of which VASP can warn, aren't used. HSE06's exact exchange is on VASP's coarser grid (PRECFOCK = Fast), which by an estimate puts about 1% of such cases off by 0.02 to 0.05 eV, or over 10% of a small value.", "search": "Paths were searched with the potential PET-MAD (PET-MAD-S 1.6, learned from r²SCAN without spin), with D3(BJ) added. From 2 choices of reacting atoms it relaxed 162 poses with the bonds half made, tried to climb from 12 of them to saddles, and drove the bonds from 16 other starts, and found 18 paths, repeats included. 5 of the lowest paths were then tried in DFT. The record gives one that runs downhill from the gas if there is one, and otherwise the lowest, preferring those without side reactions. Each saddle has a negative curvature in DFT, and was followed down on both sides. A lower path, or another reaction altogether, may exist. Any barrier between the gas and the path's start wasn't searched for in DFT. Beside those counts, a second search from 27 new starts, with another learned potential, offered DFT two further paths. The lowest product was also sought by a second search, from new starts.", "zero_point_terms": "They are harmonic, from the vibrations of 10 atoms at and around the reacting bonds, with all the others held. DFT's are from central differences of 0.03 Å, which soften the turning of an X–H, so that a free H₂'s or HF's reads up to about 200i cm⁻¹. "}, "known_errors": ["Where 17 saddles from the same search were set against experiments, mostly for small molecules on silicon and metals, r²SCAN+rVV10's energy from the gas was off by 0.38 eV on average (70% of their mean size), and too low in 16. Against seven measured activation energies of eliminations from silanes, halodisilanes and germanes in the gas, r²SCAN+rVV10 with zero-point terms was off by 0.18 eV on average (8%), and missed our mark on the changes between like reactions (0.28 eV off, or about 100% of their mean size). On those molecules ωB97M-V (7%) and CCSD(T) (5%) met our marks. The highest step of one atom's removal didn't predict the measured activation energies of eight whole etches of Si and SiO₂, and missed our mark. Three of those, all by halogens or their atoms, had a stage for which no path to a stable product was found, and the other five were off by 0.8 eV on average (about 80%). These checks, and any counts of repeated searches, are from calculations in our DFT code, another code. The quickest 26 of 28 steps that were searched afresh in both codes had the same sort of outcome, though in one a search found only a part of the path. Their r²SCAN+rVV10 barriers and other energies differed by a mean 0.018 eV (under 2%), and by at most 0.05 eV but for two reaction energies (0.13 and 0.28 eV), whose searches probably found different products. The other 2 weren't compared.", "In a random 44 steps with a whole barrier, a harder search from another seed moved that by a mean 0.04 eV (3%), and lowered no highest saddle by over 0.05 eV, but in two it found only a barrier 0.3 or 0.5 eV (5 or 48%) higher. Of eight with a partial or stray path, it lowered one by 1.05 eV (75% of those barriers' mean). Of 11 with no barrier, it gave a saddle in one. ", "Energies are electronic ones, extrapolated to no smearing, with no zero-point, thermal or entropy terms and no spin–orbit coupling. They hold for this slab and coverage, and the slab's size wasn't varied for this case.", "A surface that earlier steps prepared may not be in its lowest form. "], "reacting_bonds": {"mechanism_searched": "The reacting Sn atom gains F, and its O gains H. The learned potential found no product in which those two stay apart, so they may keep a dative bond (···).", "site_and_mechanism": "directly", "bonds_to_form": ["Sn81–F114", "O78–H115"], "bonds_to_break": ["F114–H115"], "bonds_free_to_break_or_stay": ["Sn81–O78"]}, "outcome": "One saddle was found on the path.", "values": [{"quantity": "barrier", "definition": "The energy of the saddle less that of the path's start.", "eV": {"r²SCAN+rVV10": 0.22, "HSE06-D3(BJ)": 0.3, "rev-vdW-DF2": 0.2, "RPBE": 0.29}, "agreement": "The slab's 3 methods with dispersion span 0.10 eV, or 45% of r²SCAN+rVV10's value.", "zero_point_term_to_add_eV": {"r²SCAN+rVV10": -0.08}}, {"quantity": "saddle's energy from the gas", "definition": "The energy of the saddle less that of the reactants apart. It's negative where the saddle lies below the gas's level.", "eV": {"r²SCAN+rVV10": -0.44, "HSE06-D3(BJ)": -0.22, "rev-vdW-DF2": -0.31, "RPBE": 0.08}, "agreement": "The slab's 3 methods with dispersion agree on the sign, and span 0.22 eV, or 50% of r²SCAN+rVV10's value. RPBE, without dispersion, has the opposite sign to r²SCAN+rVV10.", "zero_point_term_to_add_eV": {"r²SCAN+rVV10": 0.01}}, {"quantity": "reverse barrier", "definition": "The energy of the saddle less that of the path's end.", "eV": {"r²SCAN+rVV10": 0.37, "HSE06-D3(BJ)": 0.4, "rev-vdW-DF2": 0.34, "RPBE": 0.46}, "agreement": "The slab's 3 methods with dispersion span 0.06 eV, or 16% of r²SCAN+rVV10's value.", "zero_point_term_to_add_eV": {"r²SCAN+rVV10": -0.09}}, {"quantity": "adsorption energy"}, {"quantity": "reaction energy", "definition": "The energy of the path's end less that of the reactants apart. It's negative where the step releases energy. The product is the minimum in which this path ends, and may not be the lowest.", "eV": {"r²SCAN+rVV10": -0.81, "HSE06-D3(BJ)": -0.61, "rev-vdW-DF2": -0.65, "RPBE": -0.37}, "agreement": "The slab's 3 methods with dispersion agree on the sign, and span 0.20 eV, or 25% of r²SCAN+rVV10's value. RPBE, without dispersion, has the same sign as r²SCAN+rVV10.", "zero_point_term_to_add_eV": {"r²SCAN+rVV10": 0.1}}, {"quantity": "reaction energy to the lowest product found", "definition": "The same equation's energy, to the lowest product of a separate search over sites and conformers, which a learned potential proposed and DFT relaxed. No path to that product was calculated. This case's series take this value. Its route or site: directly. In it O57 is bonded to H115, Si53 and Sn81; Sn81 is bonded to F112, F111, O78, F114, O85 and O57; F114 is bonded to Sn81; H115 is bonded to O57.", "eV": {"r²SCAN+rVV10": -0.91, "HSE06-D3(BJ)": -0.71, "rev-vdW-DF2": -0.74, "RPBE": -0.47}, "agreement": "The slab's 3 methods with dispersion agree on the sign, and span 0.20 eV, or 22% of r²SCAN+rVV10's value. RPBE, without dispersion, has the same sign as r²SCAN+rVV10."}], "rate_constants": {"about": "log₁₀ of rates in s⁻¹ over one saddle at one site, by harmonic transition-state theory. Each takes its method's energies, and r²SCAN+rVV10's quantum vibrations of the atoms that the zero-point terms cover, with those under 50 cm⁻¹ raised to that. The spread is that of the methods with dispersion. It isn't the whole error, since tunnelling, other paths, anharmonic motion and the other atoms' entropy are left out. None is given where a barrier is too low for the theory, or from a molecule that the method binds by under 3kT. They haven't been checked against measurements, and aren't rates of growth or etching.", "tables": [{"of": "From the gas over the saddle. It's for a free site and an ideal gas at 1 Torr, and holds while adsorbed molecules mostly desorb again. None is given where they would mostly fill the site.", "rates": [{"celsius": 250, "log10_per_second": {"r²SCAN+rVV10": null, "HSE06-D3(BJ)": 4.6, "rev-vdW-DF2": null, "RPBE": 1.7}}, {"celsius": 600, "log10_per_second": {"r²SCAN+rVV10": null, "HSE06-D3(BJ)": 3.7, "rev-vdW-DF2": 4.3, "RPBE": 2.0}}]}, {"of": "From the path's start over the saddle. The molecule can desorb instead, so this doesn't rank gases by how readily they react.", "rates": [{"celsius": 25, "log10_per_second": {"r²SCAN+rVV10": 10.0, "HSE06-D3(BJ)": 8.7, "rev-vdW-DF2": 10.4, "RPBE": 8.8}, "spread_in_decades": 1.7}, {"celsius": 250, "log10_per_second": {"r²SCAN+rVV10": 11.1, "HSE06-D3(BJ)": 10.4, "rev-vdW-DF2": 11.3, "RPBE": null}, "spread_in_decades": 0.9}, {"celsius": 600, "log10_per_second": {"r²SCAN+rVV10": 11.7, "HSE06-D3(BJ)": 11.3, "rev-vdW-DF2": 11.9, "RPBE": null}, "spread_in_decades": 0.6}]}, {"of": "Backwards from the path's end over the saddle.", "rates": [{"celsius": 25, "log10_per_second": {"r²SCAN+rVV10": 7.9, "HSE06-D3(BJ)": 7.4, "rev-vdW-DF2": 8.4, "RPBE": 6.4}, "spread_in_decades": 1.0}, {"celsius": 250, "log10_per_second": {"r²SCAN+rVV10": 9.9, "HSE06-D3(BJ)": 9.6, "rev-vdW-DF2": 10.2, "RPBE": 9.0}, "spread_in_decades": 0.6}, {"celsius": 600, "log10_per_second": {"r²SCAN+rVV10": 10.9, "HSE06-D3(BJ)": 10.8, "rev-vdW-DF2": 11.1, "RPBE": 10.4}, "spread_in_decades": 0.3}]}]}, "states": {"about": "All of these are r²SCAN+rVV10's, unless a key names another method. An atom's number is its place in the cell, and a bonded neighbour is any atom within about 1.3 times the sum of the covalent radii, which at a saddle can be a mere contact. Energies count from the surface before the step, with any arriving gas far away. An imaginary wavenumber is from DFT's curvature along a direction that the optimiser's model gave, so its size is roughly a lower limit. Stiff vibrations are the harmonic ones above 1300 cm⁻¹, of the atoms around the reacting bonds alone. A slab's gap and edges are those of the whole thin slab at its k-points, surface states and underside included, so they aren't the material's own. Where a molecule has no bound empty level, its LUMO is a state of its box. The dipole is the whole cell's, and is positive where its positive end is on top. Bader's charges are from VASP's smooth valence density, in basins that critic2 found, and in tests lay up to 0.23 e from those of our DFT code (about 6% of Si's, and 10% of H's). ", "in_order": [{"state": "the surface before the step", "is": "a minimum", "lengths_Å": {"Sn81–O78": 1.93}, "stiff_vibrations_per_cm": [3648], "bonded_neighbours_Å": {"O78": "Si54 1.62, Sn81 1.93", "Sn81": "F112 1.93, F111 1.97, O57 1.93, O78 1.93, O85 2.19"}, "bader_charges_e": {"O78": -1.45, "Sn81": 2.63}, "gap_eV": {"r²SCAN+rVV10": 4.84, "HSE06-D3(BJ)": 6.09}, "band_edges_from_the_vacuum_eV": {"r²SCAN+rVV10": {"highest_filled": -8.36, "lowest_empty": -3.52}, "HSE06-D3(BJ)": {"highest_filled": -9.29, "lowest_empty": -3.2}}, "dipole_e_Å": -0.26, "angles_deg": {"Sn81–O78–Si54": 131}}, {"state": "the arriving gas", "is": "a molecule of HF", "lengths_Å": {"F114–H115": 0.92}, "stiff_vibrations_per_cm": [4055], "bonded_neighbours_Å": {"F114": "H115 0.92", "H115": "F114 0.92"}, "bader_charges_e": {"F114": -0.77, "H115": 0.77}, "homo_lumo_gap_eV": {"r²SCAN+rVV10": 9.72, "HSE06-D3(BJ)": 10.73}}, {"state": "the path's start", "is": "a minimum", "energy_eV": -0.66, "lengths_Å": {"Sn81–F114": 2.39, "O78–H115": 2.34, "F114–H115": 0.97, "Sn81–O78": 1.94}, "stiff_vibrations_per_cm": [3022, 3598], "bonded_neighbours_Å": {"O78": "Si54 1.60, Sn81 1.94", "Sn81": "F112 1.93, F111 1.97, F114 2.39, O78 1.94, O57 1.95, O85 2.22", "F114": "H115 0.97, Sn81 2.39", "H115": "F114 0.97"}, "bader_charges_e": {"O78": -1.45, "Sn81": 2.67, "F114": -0.78, "H115": 0.76, "sum over the atoms from the gas": -0.01}, "gap_eV": {"r²SCAN+rVV10": 5.19, "HSE06-D3(BJ)": 6.4}, "dipole_e_Å": -0.09}, {"state": "the saddle", "is": "a saddle", "energy_eV": -0.44, "lengths_Å": {"Sn81–F114": 2.16, "O78–H115": 1.26, "F114–H115": 1.12, "Sn81–O78": 2.07}, "angles_deg": {"H115–F114–Sn81": 77, "O78–Sn81–F114": 64, "F114–H115–O78": 140, "Sn81–O78–H115": 79}, "imaginary_wavenumber_per_cm": 416, "stiff_vibrations_per_cm": [1831, 3587], "bonded_neighbours_Å": {"O78": "H115 1.26, Si54 1.64, Sn81 2.07", "Sn81": "F112 1.93, F111 1.96, F114 2.16, O57 1.94, O78 2.07, O85 2.19", "F114": "H115 1.12, Sn81 2.16", "H115": "F114 1.12, O78 1.26"}, "bader_charges_e": {"O78": -1.46, "Sn81": 2.68, "F114": -0.74, "H115": 0.7, "sum over the atoms from the gas": -0.04}, "gap_eV": {"r²SCAN+rVV10": 5.15, "HSE06-D3(BJ)": 6.37}, "dipole_e_Å": -0.39}, {"state": "the path's end", "is": "a minimum", "energy_eV": -0.81, "lengths_Å": {"Sn81–F114": 1.94, "O78–H115": 0.97, "F114–H115": 2.16, "Sn81–O78": 2.21}, "stiff_vibrations_per_cm": [3590, 3640], "bonded_neighbours_Å": {"O78": "H115 0.97, Si54 1.68, Sn81 2.21", "Sn81": "F112 1.94, F114 1.94, F111 1.97, O57 1.96, O78 2.21, O85 2.22", "F114": "Sn81 1.94", "H115": "O78 0.97"}, "bader_charges_e": {"O78": -1.47, "Sn81": 2.69, "F114": -0.72, "H115": 0.7, "sum over the atoms from the gas": -0.03}, "gap_eV": {"r²SCAN+rVV10": 5.4, "HSE06-D3(BJ)": 6.63}, "dipole_e_Å": -0.44}]}, "structures": {"about": "Positions in Å of the reacting groups and the atoms that hold them, with the vacuum along +z. The minima and saddles are r²SCAN+rVV10's. The slab is periodic in its plane, so two bonded atoms may be printed a cell apart.", "the path's start": "Si54 4.59 0.37 11.24; O57 7.32 -1.68 11.73; O78 5.65 0.53 12.44; Sn81 6.90 -0.65 13.34; O85 8.51 0.82 12.94; F111 5.83 -2.06 14.20; F112 8.17 -0.76 14.80; F114 5.80 0.72 14.96; H115 5.02 1.18 14.59", "the saddle": "Si54 4.58 0.36 11.26; O57 7.27 -1.74 11.68; O78 5.68 0.47 12.47; Sn81 7.07 -0.77 13.36; O85 8.60 0.74 12.94; F111 5.88 -2.06 14.23; F112 8.44 -1.07 14.69; F114 6.26 0.79 14.61; H115 5.74 0.96 13.63", "the path's end": "Si54 4.62 0.36 11.28; O57 7.32 -1.73 11.81; O78 5.87 0.52 12.39; Sn81 7.17 -0.83 13.54; O85 8.77 0.60 12.97; F111 5.92 -2.17 14.26; F112 8.68 -1.37 14.64; F114 6.58 0.54 14.78; H115 5.90 1.34 12.90"}, "run_times": ["r²SCAN+rVV10 relaxation in VASP, with the learned potential PET-MAD choosing the steps (111 atoms): 1,037 s on 16 vCPUs (AMD EPYC).", "r²SCAN+rVV10 single point in VASP, after a rough start in RPBE, 17 runs (111 to 115 atoms): 242 to 2,467 s each on 32 vCPUs (AMD EPYC, Intel Xeon).", "search for the lowest product with the learned potential PET-MAD and D3(BJ), 5 runs (113 to 115 atoms): 229 to 759 s each on 16 vCPUs (AMD EPYC, Intel Xeon).", "r²SCAN+rVV10 relaxation in VASP, with the learned potential PET-MAD choosing the steps, 13 runs (111 to 115 atoms): 285 to 879 s each on 32 vCPUs (AMD EPYC, Intel Xeon).", "r²SCAN+rVV10 relaxation of a molecule in VASP, with the learned potential PET-MAD choosing the steps (2 atoms): 112 s on 8 vCPUs (AMD EPYC).", "r²SCAN+rVV10 single point of a molecule in VASP, after a rough start in RPBE (2 atoms): 94 s on 8 vCPUs (AMD EPYC).", "relaxations with the learned potential PET-MAD and D3(BJ) (113 atoms): 562 s on 8 vCPUs (AMD EPYC).", "search for the step's paths with the learned potential PET-MAD and D3(BJ) (115 atoms): 2,231 s on 16 vCPUs (AMD EPYC).", "starts for a second search with the learned potential PET-MAD and D3(BJ) (115 atoms): 426 s on 8 vCPUs (AMD EPYC).", "searches for saddles and their ends with a learned potential, and not DFT (115 atoms): 96 s on one shared H100.", "single points on a second search's paths with the learned potential PET-MAD and D3(BJ) (115 atoms): 111 s on 4 vCPUs (AMD EPYC).", "r²SCAN+rVV10 search for saddles and their ends in VASP, with the learned potential PET-MAD choosing the steps (115 atoms): 6,263 s on 32 vCPUs (AMD EPYC).", "first guesses at the step's saddles with the learned potential PET-MAD and D3(BJ) (115 atoms): 452 s on 16 vCPUs (AMD EPYC).", "relaxations with a learned potential, and not DFT (115 atoms): 24 s on one shared H100.", "checks of the proposed structures with the learned potential PET-MAD and D3(BJ) (115 atoms): 21 s on 8 vCPUs (Intel Xeon).", "rev-vdW-DF2 single point in VASP, after a rough start in RPBE, 5 runs (113 to 115 atoms): 182 to 219 s each on 16 vCPUs (AMD EPYC, Intel Xeon).", "RPBE single point in VASP, after a rough start in RPBE, 5 runs (113 to 115 atoms): 132 to 192 s each on 16 vCPUs (AMD EPYC, Intel Xeon).", "HSE06-D3(BJ) single point in VASP, after a rough start in RPBE, 5 runs (113 to 115 atoms): 302 to 632 s each on 32 vCPUs (AMD EPYC, Intel Xeon).", "rev-vdW-DF2 single point of a molecule in VASP, after a rough start in RPBE (2 atoms): 34 s on 8 vCPUs (AMD EPYC).", "RPBE single point of a molecule in VASP, after a rough start in RPBE (2 atoms): 20 s on 8 vCPUs (AMD EPYC).", "HSE06-D3(BJ) single point of a molecule in VASP, after a rough start in RPBE (2 atoms): 30 s on 8 vCPUs (AMD EPYC).", "r²SCAN+rVV10 force constants by finite differences in VASP, 4 runs (113 to 115 atoms): 3,888 to 6,103 s each on 32 vCPUs (AMD EPYC).", "r²SCAN+rVV10 force constants by finite differences in VASP (2 atoms): 263 s on 8 vCPUs (AMD EPYC)."]}